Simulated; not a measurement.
{"film": "amorphous In–Ga–Zn oxide (In:Ga:Zn = 2:1:3)", "atoms_in_a_cell": {"In": 24, "Ga": 12, "Zn": 36, "O": 90}, "method": "Plane-wave PAW calculations in our DFT code, on periodic amorphous cells of about 72 metal atoms, which a learned potential quenched and r²SCAN relaxed. The other methods are single points there, and the nuclei are at rest. DD-PBE0 has 1/ε∞ of exact exchange, and HISS is a double range-separated hybrid. DD-RSH-CAM has Thomas and Fermi's range here, counting the d shells, which isn't fitted to ε(q) as the published method's is. In the gaps that share is 0.26 and that range 1.29 Å⁻¹, while for ε∞ DD-PBE0's share is 1.11 over r²SCAN's ε∞ of the cell. The structures are from the one k-point (¼, ¼, ¼), and the levels and masses from a 2×2×2 mesh that includes Γ. Permittivities are by perturbation theory, with the field on a shifted 2×2×2 mesh. The middle of the smooth cutoff is at 540 eV, or 510 in the hybrids and 570 in TASK, and the ageing's trials were at 330.", "film's_making": "The film is modelled by 7 cubic, periodic and stoichiometric cells of 162 atoms, with no surface and no hydrogen of their own. A learned potential cooled each from a melt, at 10 K/ps from 1,900 to 700 K, at no pressure. 3 more of this film's cells were dropped for beginning to crystallise. r²SCAN relaxed the cells to zero pressure, though a cube keeps a shear stress of about 1 GPa, and aged them: it put a vacancy (neutral, and +2) or a proton at each O, or a hydride beside each metal atom, relaxed, undid that and relaxed again, and kept any form that was over 0.04 eV lower with no O–O or metal–metal bond. A wider search can still find lower ones. A sputtered or ALD film isn't made so, and its structure may differ.", "definitions": "The gap is from the highest filled level to the lowest empty one. The former is a localised tail state, so it isn't a Tauc gap. An edge's zero is the electrostatic potential within 0.5 Å of the O nuclei, less the free atom's, as a mean. It depends on the PAW datasets, so only changes between films in one method mean anything. Those aren't band offsets, since the zero moves with O's neighbours, as a core level does. The mass is the mean of three at the conduction band's minimum, with no carriers. The ions' part is harmonic and at fixed strain, and one soft mode can raise it greatly, so a film's is its cells' median. A metal atom is bonded to each O within 2.65 Å for In, 2.4 for Ga and 2.5 for Zn. The number of atoms that a state is spread over is the inverse of the sum of their shares' squares. Bragg strength is the mean of the three largest |⟨exp(ik·r)⟩|², and crystal-like atoms are counted by Steinhardt's q₆, each for the more ordered of the cations and the anions. A cell that passed 0.35 or 25% was dropped.", "known_errors": "In one cell of InGaZnO₄, Γ alone gave gaps within 0.05 eV (1.1%) of this mesh's in r²SCAN, TASK, HSE06, PBE0, DD-RSH-CAM and G₀W₀, and finer meshes raised r²SCAN's ε∞ by 0.4%. G₀W₀'s gap there, at Γ, was 21% wider from HSE06 than from r²SCAN. Before any ageing, eight cells of InGaZnO₄ that were three times as large had mean gaps at Γ 11 ± 4% narrower in r²SCAN and 7 ± 2% in HSE06 than eight of this size (with standard errors). So the gap isn't converged in size, probably since a larger cell holds a deeper tail state. In r²SCAN those cells were 1.3 ± 0.8% denser, and their mean bonds 0.1 to 0.2% longer. For ten cells drawn at random across the films, r²SCAN in VASP (at 600 eV, with its own PAW datasets) gave gaps at Γ 1.2 to 2.7% narrower than our DFT code's, and pressures of 0.8 to 1.1 GPa, which our DFT code's stiffnesses turn into 0.8 to 1.2% more volume. With harder datasets, at 750 eV and Γ alone, one of them had −0.6 GPa.", "lab_check": "Against measured films, r²SCAN's densities of InGaZnO₄, In₂O₃ and Ga₂O₃ were 2.3% off and the peaks of six bond lengths 0.9% (root mean squares), within our bars of 5 and 2%. Ten measured gaps, of eight compositions from In:Ga:Zn 1:0:1 to Ga₂O₃, were compared with the nearest of ours. On average HSE06's were 21% too narrow, which misses our bar of 15%, r²SCAN's 56%, TASK's 25% and those of G₀W₀ on r²SCAN 6%, while HISS's were 8% too wide, DD-PBE0's 9% and DD-RSH-CAM's 34%. A measured gap is an extrapolated onset, which leaves out the tail states that set these. HSE06's changes with composition were off by 18% of the measured changes (0.14 eV), within our bar of 50%. With no bar set, for InGaZnO₄ and Ga₂O₃ the root of DD-PBE0's ε∞ was 3 to 5% under the refractive index at 620 to 980 nm, and that ε∞ with the ions' part was 1 and 10% over the static permittivity. The masses and edges weren't checked.", "cell": 2, "structure_in_r²SCAN": {"cube's_side_Å": 12.6329, "positions_Å": ["In 7.614 4.296 5.067", "In 7.412 6.990 10.648", "In 4.029 10.353 4.713", "In 3.228 2.203 7.956", "In 7.473 3.818 8.339", "In 2.825 0.598 4.053", "In 8.182 6.722 1.955", "In 7.295 10.325 9.553", "In 0.030 1.767 5.910", "In 10.495 11.999 10.309", "In 11.771 2.781 11.645", "In 10.931 4.567 3.242", "In 9.569 1.797 4.416", "In 3.448 0.952 11.209", "In 5.479 2.899 12.581", "In 0.206 6.698 10.113", "In 7.930 2.246 1.862", "In 11.648 10.658 4.765", "In 7.995 11.487 5.165", "In 10.640 4.982 6.660", "In 5.069 8.393 8.195", "In 6.442 12.001 0.085", "In 5.117 11.921 7.129", "In 1.815 8.428 0.407", "Ga 1.987 8.618 6.954", "Ga 9.284 11.620 2.293", "Ga 2.716 3.692 5.317", "Ga 5.383 5.117 3.270", "Ga 1.045 11.465 11.688", "Ga 3.795 10.432 10.730", "Ga 5.085 5.214 9.930", "Ga 0.731 6.381 5.290", "Ga 6.263 0.674 9.620", "Ga 0.714 5.085 0.530", "Ga 6.730 9.867 2.529", "Ga 8.924 4.423 0.058", "Zn 0.310 3.801 8.403", "Zn 3.794 2.802 2.290", "Zn 2.682 5.546 7.888", "Zn 5.721 2.040 5.318", "Zn 9.686 8.646 5.474", "Zn 0.562 11.671 2.132", "Zn 1.606 8.947 3.529", "Zn 10.819 0.608 0.847", "Zn 8.395 7.086 7.792", "Zn 11.780 7.689 2.928", "Zn 8.177 0.939 7.503", "Zn 2.220 5.704 2.831", "Zn 3.588 10.830 1.277", "Zn 10.220 8.649 10.220", "Zn 11.454 9.906 0.443", "Zn 10.996 7.075 0.397", "Zn 10.166 5.183 9.784", "Zn 5.729 0.145 3.140", "Zn 1.497 1.767 0.552", "Zn 0.718 0.880 9.423", "Zn 6.352 8.570 5.543", "Zn 10.977 11.876 7.421", "Zn 11.503 8.351 7.363", "Zn 8.534 9.461 0.078", "Zn 4.252 5.716 0.467", "Zn 0.378 2.446 2.812", "Zn 8.671 2.085 11.002", "Zn 4.596 8.002 2.337", "Zn 2.477 4.047 10.820", "Zn 10.544 2.297 8.482", "Zn 0.452 10.111 9.297", "Zn 1.468 11.890 6.828", "Zn 5.521 8.656 12.394", "Zn 3.754 7.013 5.154", "Zn 3.078 7.489 10.314", "Zn 5.480 5.325 6.713", "O 7.184 2.590 6.654", "O 10.202 1.038 11.610", "O 0.204 4.461 2.213", "O 12.090 5.862 12.025", "O 9.968 3.866 11.265", "O 11.507 2.396 4.032", "O 2.272 6.134 0.833", "O 2.759 8.729 5.226", "O 2.967 8.983 2.085", "O 12.171 2.462 9.664", "O 5.050 7.059 10.078", "O 6.926 4.999 10.017", "O 1.108 3.614 12.130", "O 1.444 1.035 7.599", "O 9.446 0.885 2.336", "O 2.458 5.641 5.712", "O 4.121 6.454 3.357", "O 8.314 6.133 12.569", "O 12.140 1.978 0.889", "O 1.369 8.095 11.061", "O 12.464 8.376 1.217", "O 3.176 12.009 5.777", "O 9.289 6.913 9.718", "O 12.224 11.903 9.048", "O 11.942 10.935 11.518", "O 9.356 10.332 9.867", "O 3.054 7.693 8.164", "O 7.640 3.034 12.495", "O 1.881 3.807 7.335", "O 9.624 4.084 4.939", "O 0.849 10.673 3.759", "O 5.400 1.617 11.008", "O 7.982 9.430 5.520", "O 1.586 2.247 4.693", "O 9.404 3.871 1.761", "O 6.103 12.548 5.346", "O 11.927 8.484 9.274", "O 10.348 6.466 2.230", "O 1.328 10.157 7.537", "O 4.607 0.638 8.624", "O 7.036 12.048 10.783", "O 3.462 2.125 0.470", "O 11.965 5.290 5.039", "O 5.641 10.262 1.059", "O 10.787 10.069 6.680", "O 9.766 11.122 3.974", "O 1.627 10.785 0.657", "O 9.889 0.514 8.532", "O 1.465 0.795 2.378", "O 1.020 7.074 3.584", "O 7.155 8.346 8.594", "O 8.481 11.309 0.642", "O 5.263 7.218 6.344", "O 11.275 8.607 4.444", "O 11.610 3.069 7.027", "O 5.510 4.383 4.968", "O 2.635 2.368 9.912", "O 11.223 11.478 1.619", "O 7.470 5.472 6.953", "O 7.572 2.424 3.892", "O 5.028 10.179 9.391", "O 5.524 7.096 0.902", "O 0.539 7.491 6.723", "O 7.174 5.699 3.388", "O 4.533 4.648 8.271", "O 10.189 8.614 12.220", "O 1.302 0.646 11.496", "O 2.956 4.063 3.471", "O 7.166 8.927 11.405", "O 10.018 7.069 6.757", "O 8.059 8.763 1.937", "O 3.975 11.634 3.046", "O 11.874 5.400 8.805", "O 7.006 12.059 8.150", "O 2.119 5.680 9.820", "O 5.548 9.093 3.743", "O 9.184 0.425 5.890", "O 3.976 2.554 6.104", "O 4.598 1.646 3.607", "O 5.155 4.221 1.635", "O 9.545 4.009 8.320", "O 3.713 8.908 11.795", "O 12.277 12.359 5.923", "O 4.366 4.525 11.506", "O 4.203 11.768 12.008", "O 5.088 9.922 6.532", "O 2.080 10.901 10.255", "O 7.625 1.980 9.402", "O 6.253 1.073 1.280", "O 7.293 11.525 3.096"], "greatest_shear_stress_from_being_held_cubic_GPa": 1.9}, "network_in_r²SCAN": {"percent_of_atoms_by_their_number_of_bonds": {"In": {"4": 4, "5": 62, "6": 33}, "Ga": {"4": 75, "5": 25}, "Zn": {"4": 72, "5": 25, "6": 3}, "O": {"3": 30, "4": 70}}, "bonds'_quartiles_Å": {"In–O": [2.098, 2.158, 2.212], "Ga–O": [1.841, 1.863, 1.898], "Zn–O": [1.945, 1.999, 2.062]}, "percent_of_linked_polyhedra_that_share": {"a corner": 84, "an edge": 15, "a face": 0}, "radius_of_a_cell's_widest_void_to_the_nuclei_Å": 2.4, "Bragg_strength": 0.21, "percent_of_crystal-like_atoms": 0, "mean_Bader_charges_e": {"In": 1.93, "Ga": 1.92, "Zn": 1.3, "O": -1.29}}, "edge_states_in_HSE06": {"highest_filled": {"atoms_that_it_is_spread_over": 14, "percent_on": {"In": 1, "Ga": 1, "Zn": 16, "O": 82}}, "lowest_empty": {"atoms_that_it_is_spread_over": 147, "percent_on": {"In": 23, "Ga": 7, "Zn": 21, "O": 49}}}, "warnings_on_these_values": ["permittivities: soft_polar_mode"], "values": {"gap, in eV": {"r²SCAN": 1.14, "TASK": 2.03, "HSE06": 2.24, "HISS": 3.15, "DD-PBE0": 3.03, "DD-RSH-CAM": 3.84, "G₀W₀ on r²SCAN": 2.64}, "valence edge against a reference at the O atoms, in eV": {"r²SCAN": -10.09, "TASK": -10.57, "HSE06": -10.92, "HISS": -11.93, "DD-PBE0": -11.4, "DD-RSH-CAM": -12.25}, "conduction edge against a reference at the O atoms, in eV": {"r²SCAN": -8.95, "TASK": -8.54, "HSE06": -8.68, "HISS": -8.78, "DD-PBE0": -8.37, "DD-RSH-CAM": -8.4}, "electron's effective mass, in m₀": {"r²SCAN": 0.21, "TASK": 0.266, "HSE06": 0.241}, "optical permittivity ε∞": {"r²SCAN": 4.32, "DD-PBE0": 3.86}, "ions' part of the static permittivity": {"r²SCAN": 10.5}, "density, in g/cm³": {"r²SCAN": 6.08}, "mean In–O bond, in Å": {"r²SCAN": 2.172}, "mean Ga–O bond, in Å": {"r²SCAN": 1.884}, "mean Zn–O bond, in Å": {"r²SCAN": 2.022}, "mean number of bonds of In": {"r²SCAN": 5.29}, "mean number of bonds of Ga": {"r²SCAN": 4.25}, "mean number of bonds of Zn": {"r²SCAN": 4.31}, "mean number of bonds of O": {"r²SCAN": 3.7}}, "ageing_in_r²SCAN": {"trials": 343, "of_which_lowered_the_cell": 1, "lower_forms_taken": 1, "each_cell's_fall_in_energy_eV": [0.1], "like_trials_afterwards_at_random_sites": 24, "falls_of_over_0.04_eV_in_those": []}, "note_on_the_runs": "A run of the ageing, or of its test, holds dozens to hundreds of relaxations, of which only the longest gives the steps and atoms below. A figure in a warning there is one run's.", "run_times": ["anneals by molecular dynamics, and relaxations with a learned potential, and not DFT, 7 runs (162 atoms): 123 to 1,185 s each on one shared H100.", "r²SCAN relaxation of the atoms and the volume, in our DFT code (162 atoms): 41 s on 16 vCPUs (AMD EPYC).", "r²SCAN relaxations that age the cell, in our DFT code (161 atoms): 1,019 s on one H200.", "r²SCAN relaxation of the atoms and the volume, in our DFT code (162 atoms): 11 s on one H200.", "permittivities by perturbation theory, in r²SCAN and then DD-PBE0, in our DFT code (162 atoms): 156 s on one H200.", "single points in r²SCAN, TASK, HSE06, HISS, DD-PBE0, DD-RSH-CAM, with the search for lower states, in our DFT code (162 atoms): 149 s on one H200.", "G₀W₀ on r²SCAN, in our DFT code (162 atoms): 36 s on one H200.", "effective masses by perturbation theory, in r²SCAN, TASK and HSE06, in our DFT code (162 atoms): 21 s on one H200.", "r²SCAN relaxations that test the cell's ageing, in our DFT code (161 atoms): 83 s on one H200."]}